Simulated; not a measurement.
{"formula": "SrCa3Se4", "space_group": "Cmmm", "property": "orbital make-up of the electronic states", "method": {"name": "r²SCAN+rVV10, with Löwdin's projections of the states", "program": "our DFT code", "known_error": "In our tests on 61 crystals, our DFT code and VASP agreed within 0.05 eV on a centre and 1 point on a share nine times in ten, but another choice of orbitals often changes a share by 10 to 60% of itself, and typically moves a centre by 0.1 eV, or by 0.3 for an early metal's d and 0.7 for a metal's p."}, "notes": ["Our DFT code projects the states on free atoms' orbitals, made orthogonal by Löwdin's method, and our own script averages over energy, so counts and shares are approximate.", "A shell's centre is the mean energy of the middle 80% of its filled states, over all its element's atoms, and its marks are the means around their 10% and 90% points. Its count includes its share of the bonds, so a formally empty shell has one too.", "Energies are from the valence-band top, and states are counted down to −17 eV. A shell may have gaps between its marks, so its centre is a mean and needn't be a level. Weight in a distant band can pull a mark far out, and the centre too.", "The shares of the highest filled and the lowest empty state are means over any states that are degenerate with them. Those within 0.3 eV can differ, since a flatter band nearby can outweigh that state.", "The rest of the states lies in shells that aren't named, such as most elements' outer s, or in no orbital, as between the atoms. Most metals' empty p shells aren't projected on, so their neighbours' counts and shares take in part of that weight.", "The empty d shells of Sr and Ca are projected on for the shares, and not for the counts.", "The d shells of Sr and Ca are wide enough to take in part of the neighbours' states, so their weight in the filled states can be too high.", "These states are calculated without spin–orbit coupling, which would split Se 4p.", "The remaining notes are on the crystal's structure and ground state.", "The gap in r²SCAN+rVV10 is typically 20 to 30% too narrow, by our tests."], "structure": {"cell": {"a": 8.481, "b": 11.99, "c": 4.239}, "sites": [["Sr", "2a", 0, 0, 0], ["Ca", "2b", 0.5, 0, 0], ["Ca", "4f", 0.25, 0.25, 0.5], ["Se", "4h", 0.2589, 0, 0.5], ["Se", "4i", 0, 0.2544, 0]], "relaxed_in": "r²SCAN+rVV10", "starting_structure": "a calculated one from the Alexandria database"}, "values": {"filled_shells": {"Se 4p": {"electrons_per_atom": 5.4, "centre_eV": -1.46, "lower_mark_eV": -2.5, "upper_mark_eV": -0.7}}, "shares_within_0.3_eV_of_the_valence_band_top_percent": {"Se 4p": 94, "Ca 3d": 3, "Sr 4d": 1, "the rest": 1}, "shares_within_0.3_eV_of_the_conduction_band_bottom_percent": {"Ca 3d": 66, "Sr 4d": 27, "Se 4p": 2, "the rest": 5}, "shares_of_the_highest_filled_state_percent": {"Se 4p": 99, "the rest": 1}, "shares_of_the_lowest_empty_state_percent": {"Ca 3d": 67, "Sr 4d": 28, "the rest": 5}}, "ground_state": {"method": "r²SCAN+rVV10", "program": "our DFT code", "energy_above_hull_meV_per_atom": 12, "magnetic_order": "none"}, "run_times": {"this_property": ["Our DFT code, r²SCAN+rVV10 single point with density of states, 2 runs (8 atoms, 96 k-points, 832-point k-mesh for the density of states): 13 to 18 s each on 16 vCPUs (AMD EPYC).", "Of these, the runs added for the analysis of the shells (methods run: r²SCAN+rVV10) used 4.8 vCPU-minutes.", "Of these, the runs added for the analysis of the band edges (methods run: r²SCAN+rVV10) used 3.5 vCPU-minutes.", "A calculation may also rest on runs that weren't added for it."]}}